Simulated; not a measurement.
{"formula": "Ba4SnAs4", "space_group": "P4_2/nmc", "property": "band gap", "method": {"name": "HSE06, without phonons or spin–orbit coupling, but for the values that name the coupling", "program": "dft"}, "notes": ["The change that spin–orbit coupling makes to the gap is from HSE06 made self-consistent with it.", "In our tests on 16 gaps under 4 eV, HSE06 with the coupling was 0.2 eV narrower than measured on average, and it can be 1 eV narrower in an ionic crystal."], "caution": "The crystal's structure or ground state is in some doubt; see the notes after the results.", "values": {"band_gap_eV": 0.84, "gap_type": "direct", "valence_top_at": "Γ", "conduction_bottom_at": "Γ", "least_direct_gap_eV": 0.84, "band_gap_with_spin_orbit_eV": 0.77, "least_direct_gap_with_spin_orbit_eV": 0.77}, "structure": {"origin_choice": 2, "cell": {"a": 9.484, "c": 7.001}, "sites": [["Ba", "8g", 0.25, 0.0196, 0.571], ["Sn", "2a", 0.75, 0.25, 0.75], ["As", "8g", 0.25, 0.5197, 0.041]], "relaxed_in": "r²SCAN+rVV10", "starting_structure": "a calculated one from the Alexandria database"}, "ground_state": {"method": "r²SCAN+rVV10", "program": "dft", "energy_above_hull_meV_per_atom": 24, "band_gap_eV": 0.49, "band_gap_with_spin_orbit_eV": 0.45, "magnetic_order": "none"}, "notes_on_the_results": {"notes": ["The remaining notes are on the crystal's structure and ground state.", "The crystal lies 24 meV per atom above another structure of this formula, one built by analogy with a form of Ba₄GeAs₄, in space group P-43n."], "on_the_method": {"known_error": "In our tests on 27 semiconductors to which it gave under 1 eV, HSE06 missed the measured gap by 0.2 eV on average."}}, "run_times": {"this_property": ["HSE06 single point with band energies (18 atoms, 36 k-points, bands at 4 k-points): 47 s on 32 vCPUs (AMD EPYC).", "HSE06 single point with band energies (18 atoms, 8 k-points, bands at 1 k-point): 37 s on 16 vCPUs (AMD EPYC).", "HSE06+SOC single point with band energies (18 atoms, 8 k-points, bands at 1 k-point): 3.0 min on 32 vCPUs (AMD EPYC).", "Together these used 2.2 vCPU-hours."]}}